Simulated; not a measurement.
{"property": "how strain changes a point defect's energies", "host": "L1₂ Al3Sc", "formula": "Al3Sc", "defect": "Co on a site of Sc", "symbol": "Co_Sc", "method": "Plane-wave PAW DFT, in a supercell of 108 sites with 6×6×6 k-points, Methfessel–Paxton smearing of 0.2 eV and the defect's own symmetry, at 0 K and without vibrations, dispersion or spin–orbit coupling. It started on that site and was rattled and relaxed, and no other site was searched. PBEsol relaxed the atoms to 0.005 eV/Å without strain, and to 0.01 at each strain of the series. r²SCAN and RPBE each moved the atoms again, without strain. Each method has its own lattice and elastic constants, and its cutoff's middle is 390 eV in PBEsol, 570 eV in r²SCAN and 390 eV in RPBE. Each relaxed cell was searched for lower electronic states of that symmetry. A strained one starts from the unstrained structure and magnetic order, so another form may come lower under strain. Dipoles come from the stress less the perfect supercell's, averaged over the defect's own symmetry.", "known_error": "On about 4×4×4 k-points the main method (PBEsol, or RPBE in Fe, Co and Ni) missed 63 measured volumes of solutes and vacancies in elemental metals by just over 25% of their mean size on average, with every clear sign right, which narrowly fails a mark that was set beforehand. It was worst in iron and for both vacancies that were checked, whose contractions came out about twice the measured ones. No compound was checked. The series' departures from straight lines depend on the k-mesh, and are unsure.", "definitions": "Strain and stress are positive in tension. The conventional cell's a lies along x and its b in the plane of x and y, and tensors are listed as xx, yy, zz, yz, xz and xy. The elastic dipole is minus the formation energy's slope in the strain, with the atoms' chemical potentials fixed. The relaxation volume is that energy's slope in the pressure, where 1 Å³ is 6.24 meV/GPa. It's the crystal's change of volume at a fixed number of sites. An atom's listed neighbours are only its nearest, and may leave out bonds that are over about a tenth longer. Under biaxial strain the crystal is a film on the named plane with a free face, and under uniaxial stress a bar along the named direction with free sides, both by linear elasticity. Slopes are for the printed orientation under each equivalent plane or direction. The series takes at each sign the one that lowers the energy most, as if the defect could turn.", "notes": [], "host_crystal": {"space_group": "Pm-3m", "a_b_c_Å": {"PBEsol": [4.071, 4.071, 4.071], "r²SCAN": [4.086, 4.086, 4.086], "RPBE": [4.138, 4.138, 4.138]}, "volume_per_atom_Å3": {"PBEsol": 16.87, "r²SCAN": 17.06, "RPBE": 17.71}, "bulk_modulus_GPa": {"PBEsol": 92, "r²SCAN": 94, "RPBE": 83}, "elastic_constants_in_PBEsol_GPa": {"C11": 192, "C12": 42, "C44": 78}}, "structure_in_PBEsol": {"point_group_within_0.04_Å": "4mm", "in_words": "One Co has 4 Al at 2.40 Å and 4 Al at 2.82 Å, and lies 0.75 Å from a site of Sc, which in the perfect crystal has 12 neighbours at a mean 2.88 Å.", "nearest_atoms_Å": ["Co 0.00 0.00 0.00", "Al 0.00 1.29 2.02", "Al 2.02 1.29 0.00", "Al 0.00 1.29 -2.02", "Al -2.02 1.29 0.00", "Al 1.92 -0.74 1.92", "Al 1.92 -0.74 -1.92", "Al -1.92 -0.74 1.92", "Al -1.92 -0.74 -1.92"]}, "change_in_the_cell's_moment_μB": {"PBEsol": 0.0, "r²SCAN": 0.4, "RPBE": 0.0}, "guest's_moment_μB": {"PBEsol": 0.0, "r²SCAN": 0.5, "RPBE": 0.0}, "Bader_charges_and_volumes_in_PBEsol": "Co -2.11 e and 22.3 Å³; the perfect host's Al -0.36 e and 18.4 Å³; the perfect host's Sc +1.09 e and 12.2 Å³", "elastic_dipole_eV": {"PBEsol": [-5.6, 0.3, -5.6, 0.0, 0.0, 0.0], "r²SCAN": [-6.0, -0.3, -6.0, 0.0, 0.0, 0.0], "RPBE": [-5.2, 0.6, -5.2, 0.0, 0.0, 0.0]}, "relaxation_volume_Å3": {"PBEsol": -6.3, "r²SCAN": -7.0, "RPBE": -6.3}, "slopes_of_the_formation_energy": {"meV_per_%_of_biaxial_strain": {"(0 0 1), (1 0 0)": {"PBEsol": 29, "r²SCAN": 39, "RPBE": 23}, "(0 1 0)": {"PBEsol": 113, "r²SCAN": 119, "RPBE": 106}}, "meV_per_%_of_strain_under_uniaxial_stress": {"[1 0 0], [0 0 1]": {"PBEsol": 46, "r²SCAN": 49, "RPBE": 44}, "[0 1 0]": {"PBEsol": -23, "r²SCAN": -17, "RPBE": -25}}}, "agreement_of_the_methods": "Each of the defect's volumes and slopes has 3 methods. Of the 5 that aren't close to zero, they agree on every sign, and their range is a median 11% of the largest size.", "series_in_PBEsol": {"hydrostatic_pressure": {"volume_change_%": [-1.5, 0.0, 1.5], "pressure_GPa": [1.42, 0.0, -1.33], "defect": {"change_in_formation_energy_meV": [-58, 0, 52], "mean_distance_from_Co_to_its_4_nearest_Al_Å": [2.403, 2.399, 2.397]}}, "biaxial_strain_on_(0 0 1)_unless_another_is_named": {"strain_%": [-2.0, -1.0, 0.0, 1.0, 2.0], "stress_GPa": [-4.75, -2.26, 0.0, 2.05, 3.88], "volume_change_per_unit_strain": 1.56, "defect": {"plane": ["(0 1 0)", "(0 1 0)", null, "(0 0 1)", "(0 0 1)"], "change_in_formation_energy_meV": [-267, -123, 0, 17, 12], "mean_distance_from_Co_to_its_4_nearest_Al_Å": [2.385, 2.392, 2.399, 2.393, 2.39]}}, "uniaxial_stress_along_[1 0 0]_unless_another_is_named": {"strain_%": [-1.0, 0.0, 1.0], "stress_GPa": [-1.79, 0.0, 1.74], "volume_change_per_unit_strain": 0.64, "defect": {"direction": ["[1 0 0]", null, "[0 1 0]"], "change_in_formation_energy_meV": [-52, 0, -31], "mean_distance_from_Co_to_its_4_nearest_Al_Å": [2.397, 2.399, 2.391]}}}, "run_times": ["PBEsol relaxation, in the DFT code (108 atoms): 170 s on 32 vCPUs (Intel Xeon).", "PBEsol relaxation and search for lower states of the perfect supercell, in the DFT code (108 atoms): 32 s on 32 vCPUs (AMD EPYC).", "PBEsol relaxation and search for lower states, in the DFT code (108 atoms): 243 s on 32 vCPUs (AMD EPYC).", "PBEsol relaxations and searches for lower states under strain of the perfect supercell, in the DFT code, 5 runs (108 atoms): 64 to 226 s each on 32 vCPUs (AMD EPYC).", "PBEsol relaxations and searches for lower states under strain, in the DFT code, 3 runs (108 atoms): 408 to 762 s each on 32 vCPUs (AMD EPYC).", "r²SCAN relaxation and search for lower states of the perfect supercell, in the DFT code (108 atoms): 53 s on 32 vCPUs (AMD EPYC).", "r²SCAN relaxation and search for lower states, in the DFT code (108 atoms): 728 s on 32 vCPUs (AMD EPYC).", "RPBE relaxation and search for lower states of the perfect supercell, in the DFT code (108 atoms): 46 s on 32 vCPUs (AMD EPYC).", "RPBE relaxation and search for lower states, in the DFT code (108 atoms): 248 s on 32 vCPUs (AMD EPYC)."]}